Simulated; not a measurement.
{"formula": "BaO", "space_group": "Fm-3m", "property": "core-level binding energy in X-ray photoemission", "of": {"line": "Ba 3d5/2"}, "method": {"name": "HSE06 without the valence electrons' spin–orbit coupling, with a core electron taken out of one atom in a supercell of 32 atoms, and the valence electrons relaxed (ΔSCF)", "program": "dft", "known_error": "In our tests without moments, this calculation in HSE06 put 15 measured lines of elements past Ti too low by 0.4 to 2.8 eV, and in our runs it put the 3d lines of Ba and Cs about 5 eV below estimates that add r²SCAN's shift to the metal's measured line, so only differences between one element's crystals should be set against measurements."}, "notes": ["The hole leaves the supercell charged. The DFT code adds 0.61 eV for its periodic images, with the electrons' permittivity of 3.9 that it gives in r²SCAN.", "Counted from the valence band's top, an energy tells as much of that top as of the atom's charge, and a spectrum that is counted from the Fermi level would lie higher.", "The energies are the calculation's own, with no measured line to set their scale. In the supercell, the DFT code's search for a lower state of the electrons was off. Satellites, vibrations and surfaces are left out.", "The remaining notes are on the crystal's structure and ground state.", "The gap in r²SCAN is typically 20 to 30% too narrow, by our tests."], "values": {"binding_energy_from_the_valence_band_top_eV": 773.63, "counted_from": "the valence band's top"}, "structure": {"cell": {"a": 5.544}, "sites": [["Ba", "4a", 0, 0, 0], ["O", "4b", 0.5, 0.5, 0.5]], "relaxed_in": "r²SCAN", "starting_structure": "a measured one from the Crystallography Open Database"}, "ground_state": {"method": "r²SCAN", "program": "dft", "energy_above_hull_meV_per_atom": 0, "magnetic_order": "none"}, "notes_on_the_results": {"notes": ["The same calculation in plain r²SCAN gives 777.16 eV. Part of that difference is the core's own, and alike in all of the element's crystals."]}, "run_times": {"this_property": ["HSE06 single point (2 atoms, 128 k-points): 4 s on 16 vCPUs (AMD EPYC).", "r²SCAN DFPT permittivity and Born charges with their ground state (2 atoms, 432 k-points, 432-point k-mesh for the density and further k-points of its own for the field's response): 4 s on 4 vCPUs (AMD EPYC).", "pydefect, image-charge correction: 2 s on 4 vCPUs (AMD EPYC).", "HSE06 ΔSCF core-level binding energy from a ground state and a spin-polarised core-hole run (32 atoms, 2×2×2 k-mesh): 3.6 min on 16 vCPUs (AMD EPYC).", "r²SCAN single point (2 atoms, 128 k-points): 3 s on 4 vCPUs (AMD EPYC).", "r²SCAN ΔSCF core-level binding energy from a ground state and a spin-polarised core-hole run (32 atoms, 2×2×2 k-mesh): 15 s on 16 vCPUs (AMD EPYC).", "Together these used 64 vCPU-minutes."]}}